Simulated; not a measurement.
{"formula": "Gd4Al4O11", "space_group": "P1", "property": "band gap and magnetic moments under pressure", "method": {"name": "r²SCAN, from cells of slightly less and more volume with the shape and atoms relaxed, at 0 K", "program": "dft", "known_error": "In our tests of r²SCAN on nine mostly stiff crystals without moments, the gap's dE/d ln V was on average 1.0 eV from the measured one and its dE/dP 7 meV per GPa, though a soft crystal's error per GPa can be many times that, and those tests say nothing of a magnet's slopes."}, "notes": ["The remaining notes are on the crystal's structure and ground state.", "The gap in r²SCAN is typically 20 to 30% too narrow, by our tests.", "r²SCAN can choose the wrong magnetic order, or give one to a crystal that really has none."], "caution": "The crystal's structure or ground state is in some doubt; see the notes after the results.", "values": {"gap_slope_with_pressure_meV_per_GPa": 6.9, "gap_slope_with_log_volume_eV": -1.21, "least_direct_gap_slope_with_log_volume_eV": -1.39, "log_moment_slope_with_log_volume": 0.02, "hydrostatic_bulk_modulus_GPa": 176}, "structure": {"cell": {"a": 5.252, "b": 5.275, "c": 7.44, "alpha": 89.93, "beta": 89.93, "gamma": 89.73}, "sites": [["Gd", "1a", 0, 0, 0], ["Gd", "1a", 0.015, 0.069, 0.5011], ["Gd", "1a", 0.4961, 0.5654, 0.504], ["Gd", "1a", 0.5143, 0.4984, 0.0021], ["Al", "1a", 0.0066, 0.5342, 0.2513], ["Al", "1a", 0.0064, 0.5327, 0.7512], ["Al", "1a", 0.5073, 0.0323, 0.7516], ["Al", "1a", 0.5073, 0.0334, 0.252], ["O", "1a", 0.0799, 0.5454, 0.0004], ["O", "1a", 0.2251, 0.8164, 0.2892], ["O", "1a", 0.2276, 0.8134, 0.7127], ["O", "1a", 0.2897, 0.3172, 0.2912], ["O", "1a", 0.4335, 0.0496, 0.0005], ["O", "1a", 0.5758, 0.0242, 0.5026], ["O", "1a", 0.7264, 0.7527, 0.7901], ["O", "1a", 0.7247, 0.7513, 0.2121], ["O", "1a", 0.7851, 0.2536, 0.7883], ["O", "1a", 0.7903, 0.2501, 0.2127], ["O", "1a", 0.9352, 0.5206, 0.5016]], "relaxed_in": "r²SCAN", "starting_structure": "a calculated one from the Open Quantum Materials Database"}, "ground_state": {"method": "r²SCAN", "program": "dft", "energy_above_hull_meV_per_atom": 76, "band_gap_eV": 1.24, "magnetic_order": "antiferromagnetic", "kind_of_order_is_decided_in_this_method": false}, "notes_on_the_results": {"notes": ["With 2% less and more volume (steps of 0.02 in ln V), and the shape and atoms relaxed, in the same magnetic order, the pressure changes by +3.65 and −3.37 GPa, which is a bulk modulus of 176 GPa. Each 1% of volume changes a by 0.24%, b by 0.48% and c by 0.28%, and the angles too.", "The r²SCAN gap changes by +25 meV when squeezed and by −23 meV when stretched, so dE/d ln V is −1.21 eV and dE/dP is 6.9 meV per GPa.", "The least direct gap changes by +28 meV when squeezed and by −27 meV when stretched, so its dE/d ln V is −1.39 eV and its dE/dP is 7.9 meV per GPa.", "The integral of the spin density's size, which is 1.49 μB per atom, changes by −0.05% when squeezed and by +0.05% when stretched, so d ln m/d ln V is 0.02.", "The remaining notes are on the crystal's structure and ground state.", "The magnetic order is undecided, since the lowest states are too close to rank with confidence."]}, "run_times": {"this_property": ["r²SCAN relaxation in a fixed cell, 9 runs (38 atoms, 100 k-points, spin-polarised): from 2.0 min (2 steps) to 3.9 min (5 steps) on 16 vCPUs, summing to 25 min.", "r²SCAN single point with band energies, 3 runs (38 atoms, 100 k-points, bands at 50 k-points, spin-polarised): 96 s to 1.7 min each on 16 vCPUs (AMD EPYC), summing to 5.0 min.", "Together these used 7.9 vCPU-hours."]}}